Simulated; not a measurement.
{"formula": "Nd3Pt7Sb4", "space_group": "C2/m", "property": "plasma frequency and Fermi velocity", "method": {"name": "r²SCAN", "program": "Our DFT code and BoltzTraP2 26.3.1", "known_error": "In our tests on 28 metals, its plasma frequencies missed the measured ones by 13% in the median and were mostly too high, most of all in the magnets Fe and FeSn, at 1.7 and 2.6 times the measured."}, "notes": ["BoltzTraP2 interpolated the bands from 1412 irreducible k-points. The sums over the Fermi surface are at 300 K, without spin–orbit coupling. The plasma frequency is Drude's, unscreened. All electrons are taken to have one mean free path λ, which isn't calculated. Correlations that make electrons heavier are left out.", "The remaining notes are on the crystal's structure and ground state.", "Nd is calculated as trivalent, with its 4f electrons held in the core, so their moment and levels are left out. Its PAW file is pslibrary's, regenerated with an added f projector that was set by agreement with VASP.", "The ground state's values with spin–orbit coupling are our DFT code's without it, plus the changes that VASP finds in r²SCAN, since our DFT code can't add it with our PAW files that hold 4f electrons in the core."], "values": {"plasma_frequency_eV": 3.09, "rms_fermi_velocity_1e5_m_per_s": 4.12, "resistivity_times_mean_free_path_1e-16_ohm_m2": 22.7, "lowest_plasma_frequency_eV": 2.23, "highest_plasma_frequency_eV": 3.88, "resistivity_times_mean_free_path_along_best_axis_1e-16_ohm_m2": 15.3, "resistivity_times_mean_free_path_along_worst_axis_1e-16_ohm_m2": 39.0}, "structure": {"cell": {"a": 16.662, "b": 4.308, "c": 10.453, "beta": 128.74}, "sites": [["Nd", "2a", 0, 0, 0], ["Nd", "4i", 0.3285, 0, 0.3162], ["Pt", "2c", 0, 0, 0.5], ["Pt", "4i", 0.1233, 0, 0.8466], ["Pt", "4i", 0.3288, 0, 0.7264], ["Pt", "4i", 0.4848, 0, 0.6798], ["Sb", "4i", 0.1379, 0, 0.4075], ["Sb", "4i", 0.3278, 0, 0.9736]], "relaxed_in": "r²SCAN", "starting_structure": "a measured one from the Crystallography Open Database"}, "ground_state": {"method": "r²SCAN", "program": "our DFT code", "energy_above_hull_meV_per_atom": 19, "magnetic_order_without_4f_moments": "none"}, "notes_on_the_results": {"notes": ["The plasma frequency is 3.88 eV along b, 2.92 at 14° from c and 2.23 at 14° from the normal to the bc plane, with a root mean square of 3.09. On their own k-mesh, these sums have 0.45 states per eV and atom at the Fermi level.", "The resistivity times λ is 15.3 × 10⁻¹⁶ Ω m² along b, 24.2 at 16° from c and 39.0 at 16° from the normal to the bc plane, with a harmonic mean of 22.7."]}, "run_times": {"this_property": ["Our DFT code, r²SCAN single point with band energies, 8 runs (14 atoms, 160 k-points): from 26 s (bands at 85 k-points) to 48 s (bands at 320 k-points) on 16 vCPUs (AMD EPYC), summing to 5.0 min.", "BoltzTraP2, band interpolation and Boltzmann transport, 4 runs (14 atoms, 7 bands): from 4 s (184 irreducible k-points) to 17 s (1,412 irreducible k-points) on 4 vCPUs (AMD EPYC), summing to 31 s.", "Together these used 83 vCPU-minutes."]}}